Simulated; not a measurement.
{"formula": "Ag3Bi3GeS8", "space_group": "R-3m", "property": "electric field gradients and quadrupole couplings", "method": {"name": "r²SCAN", "program": "dft", "known_error": "In our tests on 74 crystals, 83 quadrupole couplings of various elements lay typically 10% from the measured ones, and within 25% four times in five, though small ones can be far off."}, "notes": ["The gradients are for atoms at rest. Vzz is the tensor's principal value of largest size. A coupling is the size of eQVzz/h, for the isotope's tabulated quadrupole moment Q (Stone, IAEA, INDC(NDS)-0833, 2021, and for Bi arXiv:2503.19488). A site's number counts its element's sites in the structure's order. The gradients are calculated with harder PAW data than usual, which can change the gradients at elements other than Bi by about a tenth.", "Spin–orbit coupling is left out, which can move the gradients at and beside Bi. In our tests it moved some heavy elements' by next to nothing, and Bi's in Bi₂Se₃ by over half.", "The remaining notes are on the crystal's structure and ground state.", "r²SCAN puts Cu's and Ag's filled d levels too high, so such a compound's gap is typically 0.6 to 1.1 eV too narrow, and can close."], "caution": "Some of these results are doubtful; see the notes after them.", "values": {"sites": {"Ag": {"Vzz_1e21_V_per_m2": 1.33, "asymmetry": 0.87}, "Bi": {"Vzz_1e21_V_per_m2": 6.1, "asymmetry": 0.55, "Vzz_axis": "at 67° to its shortest bond (to S)", "isotope": "209Bi", "quadrupole_coupling_size_MHz": 62.3, "highest_NQR_line_MHz": 10.1}, "Ge": {"Vzz_1e21_V_per_m2": -0.72, "asymmetry": 0.0, "isotope": "73Ge", "quadrupole_coupling_size_MHz": 3.4, "highest_NQR_line_MHz": 0.567}, "S1": {"Vzz_1e21_V_per_m2": 0.51, "asymmetry": 0.0, "isotope": "33S", "quadrupole_coupling_size_MHz": 0.855, "highest_NQR_line_MHz": 0.427}, "S2": {"Vzz_1e21_V_per_m2": 5.26, "asymmetry": 0.05, "isotope": "33S", "quadrupole_coupling_size_MHz": 8.83, "highest_NQR_line_MHz": 4.42}}}, "structure": {"cell": {"a": 7.911, "c": 19.024}, "sites": [["Ag", "9d", 0.5, 0, 0.5], ["Bi", "9e", 0.5, 0, 0], ["Ge", "3a", 0, 0, 0], ["S", "6c", 0, 0, 0.2478], ["S", "18h", 0.1448, 0.8552, 0.0768]], "relaxed_in": "r²SCAN", "starting_structure": "a calculated one from the Alexandria database"}, "ground_state": {"method": "r²SCAN", "program": "dft", "energy_above_hull_meV_per_atom": 74, "magnetic_order": "none"}, "notes_on_the_results": {"notes": ["By Löwdin's projections, Bi's p orbital along the axis of Vzz holds 0.72 electrons, and the two across it 0.74 each on average. These counts move charge from anions to cations, so they compare only between sites with like neighbours, and to about 0.03 electron. In our tests an imbalance of under 0.2 electron followed the gradient poorly.", "Where the asymmetry is near 1, Vzz's sign and axis say little."]}, "run_times": {"this_property": ["r²SCAN single point with electric field gradients (15 atoms, 5×5×5 k-mesh, 800 eV cutoff): 35 s on 4 vCPUs (AMD EPYC).", "r²SCAN single point (15 atoms, 5×5×5 k-mesh): 20 s on 4 vCPUs (AMD EPYC).", "Together these used 3.7 vCPU-minutes."]}}